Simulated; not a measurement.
{"formula": "LuTaO4", "space_group": "C2/c", "property": "point defect", "of": {"defect": "F on O's site", "site": ["O", "8f", 0.1612, 0.2887, 0.6608]}, "method": {"name": "r²SCAN supercell at one k-point, searched from several starting structures in PBEsol, corrected for its size, and set against HSE06's band edges", "program": "VASP 6.6.1, with our DFT code for the band edges and the permittivity, and pydefect 0.10.1 for the correction", "known_error": "Twenty donors' levels were 0.15 eV from measured ones on average, but the seven deeper than 0.1 eV were 0.4 off and the worst 1.4; formation energies were 0.5 eV off for Schottky and Frenkel pairs, nearly all in halides, and a like calculation of neutral oxygen vacancies was 0.8 eV off."}, "notes": ["Only the nearest neighbours are listed, so longer bonds may be left out. In such a compound of Ta, HSE06's gap may be too wide as well as too narrow, and the levels' depths err with it. The edges' error also passes into the formation energies of charged states, and of those with a shallow or localised carrier.", "The remaining notes are on the crystal's structure and ground state.", "In a wide-gap oxide of Ti, V, Nb, Ta, Mo or W, the gap in r²SCAN is typically 0 to 15% below the measured edge of absorption, by our tests."], "caution": "Some of these results are doubtful; see the notes after them.", "structure": {"cell": {"a": 6.918, "b": 10.831, "c": 5.025, "beta": 131.04}, "sites": [["Lu", "4e", 0, 0.1314, 0.25], ["Ta", "4e", 0, 0.6033, 0.25], ["O", "8f", 0.1612, 0.2887, 0.6608], ["O", "8f", 0.246, 0.4684, 0.2173]], "relaxed_in": "r²SCAN", "starting_structure": "a calculated one from the Materials Project"}, "values": {"host_band_gap_eV": 5.72, "stable_charges": [1, 0, -1], "transition_levels": [{"charges": "+1/0", "above_valence_band_eV": 4.39, "below_conduction_band_eV": 1.33, "kind": "electron localised at the defect"}, {"charges": "0/-1", "above_valence_band_eV": null, "below_conduction_band_eV": null}], "formation_energy_with_fermi_level_at_valence_band_top_eV": {"+1": -3.44, "0": 0.94, "-1": 6.22}, "formation_energy_with_fermi_level_in_mid_gap_eV": -0.59, "growth_for_these_energies": {"favours_the_defect": "most", "chemical_potentials_from_elements_at_0_K_eV": {"F": -4.64, "O": -4.37}, "in_equilibrium_with": ["elemental Ta", "solid LuF₃ (structure by analogy)", "solid Ta₄O₅ (structure by analogy)"]}, "unpaired_electrons": {"+1": 0, "0": 1, "-1": 0}, "capture_of_a_carrier": {"charge_before": 0, "captures": "hole", "zero_phonon_line_eV": 4.39, "relaxation_energy_eV": 0.99, "mean_phonon_energy_meV": 73, "huang_rhys_factor": 13.5, "classical_barrier_to_nonradiative_capture_eV": 2.93, "emission_peak_if_radiative_eV": 3.4, "emission_width_at_300_K_eV": 0.67}}, "ground_state": {"method": "r²SCAN", "program": "our DFT code", "energy_above_hull_meV_per_atom": 0, "magnetic_order": "none"}, "notes_on_the_results": {"notes": ["Charges from +1 to −1 were calculated, in a supercell of 60 atoms whose images lie 9.7 Å apart. There, at one mean-value k-point, away from Γ, VASP relaxed ten defect structures with PBEsol, and then, with r²SCAN, the best at each charge that the defect held. A relaxation stops, often at its first step in the second functional, once it is predicted to gain under 4 meV more in the first or 8 meV in the second, and that gain is counted. One that runs out of steps may have up to 50 meV left. The size correction (after Kumagai and Oba) uses a static permittivity of 14 to 29 by axis. Of two sites it is on the one that is lowest at a charge of +1, by 0.27 eV in PBEsol. Its other charges were started only there, and on another site its levels may differ.", "Aligned by the mean electrostatic potential, HSE06's valence-band top lies 0.74 eV below r²SCAN's, and its conduction-band bottom 0.37 eV above r²SCAN's, whose gap is 4.60 eV with the supercell's settings. These values leave out spin–orbit coupling, which narrows the ground state's gap by 0.05 eV. Unless it is said below, a deep level stays put while those edges move, so its depth changes by that edge's shift.", "At the level (+1/0) the electron is localised on a single Ta (one with 1 F and 5 O neighbours). Its energy is taken from the orbital that it fills, in the distorted cell with that orbital empty, since r²SCAN would spread it out, and moves with the conduction-band bottom from r²SCAN to HSE06. The level (0/−1) isn't settled, since if the localised electron comes out too deep, it comes out too near the conduction band. The crossing (+1/−1) doesn't depend on that, and lies 4.83 eV above the valence-band top.", "At a charge of +1, it has 1 Ta at 2.04 Å and 2 Lu at 2.36 to 2.40 Å, where O had 1 Ta at 1.86 Å and 2 Lu at 2.25 to 2.32 Å. At a charge of −1, it has 1 Ta at 2.25 Å, 2 Lu at 2.28 to 2.44 Å and 3 O at 2.59 to 2.73 Å, where O had 1 Ta at 1.86 Å, 2 Lu at 2.25 to 2.32 Å and 3 O at 2.67 to 2.75 Å. At a charge of 0 the defect has the localised electron. 75% of its orbital is on one Ta. The Ta's 5 bonds to O, of 1.84 to 2.27 Å, lengthen by between 0.02 and 0.12 Å, and its bond to F, of 2.04 Å, lengthens by 0.05 Å.", "At a charge of 0 the defect can capture a hole from the valence-band top, which frees 4.39 eV. The atoms then move, by 1.9 amu^½ Å in mass-weighted distance, and give 0.99 eV to phonons, so the emission peaks at 3.40 eV. Of that relaxation, 0.37 eV is the correction for the cell's size, mostly for the ions' polarisation beyond it. The motion and its forces are only those within the cell. By the forces that set off that motion, the phonons' mean energy is 73 meV, and so the Huang–Rhys factor is 13. That makes the band 0.63 eV wide at half its height in the cold, and 0.67 eV at 300 K. The two states' parabolas cross 2.9 eV up, which is the classical barrier to capture without light. Any error in HSE06's gap passes into these energies. Stiff modes rule the phonons' mean energy, so the Huang–Rhys factor is a lower bound. The hole is taken from its band's edge, though by this method it first traps itself in this crystal, by 0.37 eV, which would lower the zero-phonon line by as much. In our tests in GaN, this method's emission peaks were 0.15 to 0.9 eV too low.", "By this method an electron also traps itself in the perfect crystal, by 0.64 eV, so no more than the rest of its depth binds it to the defect.", "These numbers aren't settled, and are only for information. Counted from the valence-band top, the runs put the level (0/−1) at 5.27 eV.", "F₂ and O₂ are taken as no richer than at 1000 K and 1 bar, and all else is at 0 K. With the Fermi level less than 3.44 eV above the valence-band top its energy is below zero, so it would form until it had pushed the Fermi level back.", "Another form of this crystal is 3 meV per atom lower, so this one may be unstable to a distortion that this supercell can't hold."]}, "run_times": {"this_property": ["Our DFT code, r²SCAN single point (12 atoms, 75 k-points): 8 s on 4 vCPUs (AMD EPYC).", "Our DFT code, HSE06 single point with band energies (12 atoms, 45 k-points, bands at 4 k-points): 45 s on 16 vCPUs (AMD EPYC).", "Our DFT code, r²SCAN single point with band energies (12 atoms, 147 k-points, bands at 4 k-points): 12 s on 4 vCPUs (AMD EPYC).", "Our DFT code, r²SCAN DFPT Γ-point phonons, permittivity and Born charges with their ground state (12 atoms, 75 k-points, further k-points of its own for the field's response): 20 s on 16 vCPUs (AMD EPYC).", "pydefect, finite-size charge corrections, 12 runs: 2 to 3 s each on 4 vCPUs (AMD EPYC), summing to 31 s.", "Its runs, timed or not, include those on the perfect crystal, and any on an element, but not those behind its hull of competing phases."]}}